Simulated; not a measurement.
{"formula": "Mn4Ta2O9", "space_group": "P-3c1", "property": "magnetic ground state among collinear orders", "method": {"name": "r²SCAN+U (U = 1.7 eV on Mn)", "program": "dft", "known_error": "On oxides and halides with a U in our tests, it told rightly whether a magnet has a net moment or is an antiferromagnet in 158 of 184, missed measured ordered moments by 0.3 μB on average, and gave an order to 10 of 11 that really have none. Its competing phases and elements may have used one too. Put on one zero, their energies agreed within 0.13 meV per atom in nine of ten, but about one magnetic run in fifty ended in another state."}, "notes": ["The moments are spins alone, and a site's is that within a sphere whose radius is about 0.4 of its atom's shortest bond.", "A label such as Mn1 counts that element's sites, in the structure's order.", "The values with spin–orbit coupling rest on a further run, with no atom moved and the spins started along c. All the others leave it out.", "In our tests on oxides of divalent Mn or Ni, the gap in r²SCAN with a U was mostly too narrow, by up to 1.8 eV."], "caution": "Some of these results are doubtful; see the notes after them.", "structure": {"cell": {"a": 5.324, "c": 14.351}, "sites": [["Mn", "4d", "1/3", "2/3", 0.0185], ["Mn", "4d", "1/3", "2/3", 0.3036], ["Ta", "4c", 0, 0, 0.1432], ["O", "6f", 0.2769, 0, 0.25], ["O", "12g", 0.0274, 0.3353, 0.9139]], "relaxed_in": "r²SCAN+U (U = 1.7 eV on Mn)", "starting_structure": "a calculated one from the Materials Project"}, "values": {"magnetic_order": "antiferromagnetic", "kind_of_order_is_decided_in_this_method": true, "net_moment_μB_per_formula_unit": 0.0, "site_moments_μB": {"Mn1": [4.22, -4.22], "Mn2": [4.14, -4.14]}, "with_spin_orbit": {"sizes_of_spin_moments_μB": {"Mn": 4.18}}, "without_it_on_the_same_k_points": {"sizes_of_spin_moments_μB": {"Mn": 4.18}}, "list_of_orders": [{"order": "the ground state's order (spins opposed in none of the Mn1–Mn2 pairs at 3.08 Å, all of the Mn1–Mn1 pairs at 3.13 Å and all of the Mn2–Mn2 pairs at 6.40 Å)", "energy_meV_per_magnetic_atom": -39}, {"order": "spins opposed in half of the Mn1–Mn2 pairs at 3.08 Å, all of the Mn1–Mn1 pairs at 3.13 Å and all of the Mn2–Mn2 pairs at 6.40 Å", "energy_meV_per_magnetic_atom": -35}, {"order": "spins opposed in half of the Mn1–Mn2 pairs at 3.08 Å, all of the Mn1–Mn1 pairs at 3.13 Å and none of the Mn2–Mn2 pairs at 6.40 Å", "energy_meV_per_magnetic_atom": -35}, {"order": "spins opposed in all of the Mn1–Mn2 pairs at 3.08 Å, all of the Mn1–Mn1 pairs at 3.13 Å and all of the Mn2–Mn2 pairs at 6.40 Å", "energy_meV_per_magnetic_atom": -32}, {"order": "parallel spins", "energy_meV_per_magnetic_atom": 0}]}, "measured": ["The measured magnetic order is antiferromagnetic, in ferromagnetic chains along c, coupled antiferromagnetically, at 1 K, by neutron diffraction, on a powder (Panja et al., arXiv:1904.10671, 2019).", "A real order can be non-collinear, or repeat over a longer distance than any of the few arrangements that are calculated."], "ground_state": {"method": "r²SCAN+U", "program": "dft", "energy_above_hull_meV_per_atom": 0}, "notes_on_the_results": {"notes": ["By their coarse meshes of k-points, the list's energies can be several meV off.", "Spins are parallel out to 3.08 Å, and opposed in all of the Mn1–Mn1 pairs at 3.12 Å and in all of the Mn2–Mn2 pairs at 3.44 Å. The spins form alternating (100) layers, 1.5 to 3.1 Å apart.", "This is the lowest state found from 52 collinear starts. The list's distances and energies, per Mn, are from rougher runs with fewer k-points, on the structure relaxed from parallel spins. With the two compared states relaxed and with the full k-points, this state lies 40 meV per Mn below parallel spins. The list leaves out further states, from −32 up."]}}